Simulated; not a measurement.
{"compound": "Al2(hmds)2(Me)2(NH2)2", "formula": "C14H46Al2N4Si4", "g_per_mol": 436.9, "ligands_with_charges_guessed_from_their_bond_lengths": {"hmds": "C[Si](C)(C)[N-][Si](C)(C)C, bound by 1 N in the start", "Me": "[CH3-], bound by 1 C in the start", "NH2": "[NH2-], bound by 1 N to 2 metal atoms in the start"}, "crystal": "This packing is hypothetical. The start is the measured structure of Ga2(hmds)2(Me)2(NH2)2 (at 173 K, Bethany L. Kormos et al., 2005, doi:10.1021/ja045149f; COD 4111422), with its Ga replaced by Al. A real crystal of the compound, if there is one, may pack or join in another way, which would probably make it less volatile. As it's used here, it's in P2_1/c and is made of molecules, with 2 C14H46Al2N4Si4 in a primitive cell.", "method": "Plane-wave PAW DFT in VASP 6.6.1, at 520 eV, without spin–orbit coupling. rev-vdW-DF2 relaxed the crystal, with its cell and in its starting symmetry unless a mode at Γ proved clearly unstable, and the free molecule. r²SCAN-D4, r²SCAN+rVV10 and, in all but the dearest crystals, PBE0-D4 are single points on those structures. The compound is taken to stay this crystal and to evaporate whole: melting, other crystal forms, the loss of a ligand and decomposition weren't calculated, so a value doesn't show that it can be sublimed. Each molecule is in a cube that keeps it over 9 Å from its images, with a dipole correction. The crystal's k-mesh is 3×2×1 for its energies, in a primitive cell of 6.6×12.2×16.2 Å, and repeats over at least 10.5 Å for its relaxation. PBE0's exact exchange is cut off at 7 Å in both phases. No other size of molecule was tried in the vapour. Every method shares rev-vdW-DF2's harmonic vibrations. The crystal has no thermal expansion or disorder, which overstates the entropy of sublimation and the pressure. The gas is ideal, with one conformer and any mirror image. Above its melting point the real pressure is the liquid's, which is lower. The vibrations come from finite differences, of 0.007 Å in the gas and 0.007 Å in the crystal, in a cell of 280 atoms at one k-point, with Phonopy and no dipole–dipole correction. Imaginary modes count as real, and none as under 8 cm⁻¹. By our own approximation, each group that can turn has a weak further spring, so that its entropy tends to a free rotor's and doesn't grow without limit.", "known_errors": ["In a check against measurements, rev-vdW-DF2 met our marks for enthalpies and temperatures, but missed our mark for changes between like compounds. They're mostly halides, carbonyls, cyclopentadienyls and β-diketonates, with no amide or alkoxide. Some vibrations, single points and gases' shapes were redone after its first scores.", "On 69 measured crystals the enthalpy's mean error was 13% in rev-vdW-DF2, 13% in r²SCAN-D4, 19% in r²SCAN+rVV10 and 11% in PBE0-D4, with biases of +8%, +3%, +17% and +3%. Part of that is the measurements', as two of one compound differ by 13% on average, in the 39 that have several. In rev-vdW-DF2 the change between 92 like pairs was off by 14 kJ/mol (81% of its mean size), with the right sign in 40 of the 53 changes of 10 kJ/mol or more.", "On 29, the kelvins at which a measured pressure is reached were off by 8%, 12%, 8% and 12%, in that order of methods, and the pressures by a mean 1.0, 1.6, 1.0 and 1.7 powers of ten. For the 16 metal-organics, hypothetical packings included, log10 of the calculated pressure over the measured one averaged +1.2, +1.9, +0.1 and +2.4, and 9 M(acac)3's entropies of sublimation were 12 to 20% too high, which r²SCAN+rVV10's high enthalpies offset.", "Hypothetical packings were off by 24% in 25 enthalpies and 15% in 6 temperatures, in rev-vdW-DF2. The worst temperature, ZrBr4's, was off by -44%.", "A second DFT program, our DFT code, repeated 44 early crystals' static energies on the same structures. It differed by a mean 1.5% in r²SCAN+rVV10, but was always lower in rev-vdW-DF2: by 4 to 7% for compounds with carbon, and by up to 18% for halides.", "In small crystals, 680 eV (six tested) or finer grids (five) moved the static energies by 0.6% at most. Another 3 Å on the least vacuum and the mesh's least repeat (eleven) moved them by up to 0.3%, or 2% in SbI3. A larger cell for the vibrations moved six crystals' entropies by up to 1.6%, and their lowest optical modes by up to 7%, but in 39 whose first cell had forces of over 0.04 eV/Å it moved the entropy by up to 6%, and in 17 of those a low mode by 10 to 58%. ", "For a random 30 early molecules of over 35 atoms, a longer search of the gas's shapes, from another seed, gained at most 0.6 kJ/mol (0.3% of the static energy). "], "spin": {"net_unpaired_electrons": "0", "about": "No other spin of the crystal's own molecule was calculated. The monomer's spin was chosen separately."}, "sublimation": [{"change": "Al2(hmds)2(Me)2(NH2)2, crystal → Al2(hmds)2(Me)2(NH2)2, gas", "static_energy_kJ_per_mol": {"rev-vdW-DF2": 158.2, "r²SCAN-D4": 140.8, "r²SCAN+rVV10": 156.9, "PBE0-D4": 136.5, "range": "21.7 kJ/mol, 15% of their mean size"}, "enthalpy_at_298_K_kJ_per_mol": {"rev-vdW-DF2": 153.9, "r²SCAN-D4": 136.5, "r²SCAN+rVV10": 152.5, "PBE0-D4": 132.1, "range": "21.8 kJ/mol, 15% of their mean size"}, "entropy_at_298_K_and_1_bar_J_per_mol_K": 285, "zero_point_change_kJ_per_mol": -4.9}, {"change": "1/2 Al2(hmds)2(Me)2(NH2)2, crystal → AlC7H23N2Si2 (the monomer), gas", "static_energy_kJ_per_mol": {"rev-vdW-DF2": 188.5, "r²SCAN-D4": 188.7, "r²SCAN+rVV10": 197.6, "PBE0-D4": 186.8, "range": "10.8 kJ/mol, 6% of their mean size"}, "enthalpy_at_298_K_kJ_per_mol": {"rev-vdW-DF2": 180.8, "r²SCAN-D4": 181.1, "r²SCAN+rVV10": 190.0, "PBE0-D4": 179.2, "range": "10.8 kJ/mol, 6% of their mean size"}, "entropy_at_298_K_and_1_bar_J_per_mol_K": 265, "zero_point_change_kJ_per_mol": -9.9}], "vapour_pressure_over_the_crystal": {"°C": [25, 125, 175, 225], "log10_Pa": {"r²SCAN-D4": [-4.0, 3.9, 5.5], "r²SCAN+rVV10": [-6.8, -0.2, 2.0, 3.8], "PBE0-D4": [-3.3, 2.5, 4.4, 5.9]}, "K_at_which_it_is_133_Pa_(1_Torr)": {"rev-vdW-DF2": 454, "r²SCAN-D4": 402, "r²SCAN+rVV10": 450, "PBE0-D4": 389, "range": "65 K, 15% of their mean size"}, "share_of_the_molecules_there": {"Al2(hmds)2(Me)2(NH2)2": {"rev-vdW-DF2": 1.0, "r²SCAN-D4": 1.0, "r²SCAN+rVV10": 1.0, "PBE0-D4": 1.0}, "AlC7H23N2Si2 (the monomer)": {"rev-vdW-DF2": 7.4e-05, "r²SCAN-D4": 1.5e-07, "r²SCAN+rVV10": 4.3e-06, "PBE0-D4": 4.4e-08}}}, "parts_of_the_first_static_energy_kJ_per_mol": {"parting_the_rigid_molecules_in_rev-vdW-DF2": 164.6, "their_relaxing_in_the_gas_in_rev-vdW-DF2": -6.4, "the_D4_term_of_r²SCAN-D4": 96.4, "the_D4_term_of_PBE0-D4": 153.5}, "in_rev-vdW-DF2": {"mean_bonds_Å": {"relaxed_crystal": {"Al–N": 1.924, "Al–C": 1.978}, "gas": {"Al–N": 1.924, "Al–C": 1.967}}, "crystal": {"density_g_per_cm3": 1.107, "short_contacts_between_molecules_Å": {"H···H": 2.13, "C···H": 2.79, "C···C": 3.79}, "lowest_optical_modes_at_Γ_cm-1": "31 31 36 37 38 39 41 44 47 55 57 58", "space_group": "P2_1/c", "hall_symbol": "-P 2ybc", "cell_Å_and_degrees": [6.649, 16.2, 13.771, 90.0, 117.934, 90.0], "fractional_sites": "Si 0.7583 0.2790 0.6585; Si 0.8221 0.4302 0.8022; Al 0.4646 0.4314 0.5546; N 0.7017 0.3819 0.6742; N 0.4605 0.5519 0.5661; C 0.6356 0.2525 0.5081; C 0.0728 0.2562 0.7214; C 0.6221 0.2044 0.7154; C 0.0265 0.3629 0.9187; C 0.9982 0.5225 0.8049; C 0.5884 0.4636 0.8349; C 0.1475 0.3931 0.5005; H 0.6523 0.1852 0.5010; H 0.7286 0.2831 0.4697; H 0.4536 0.2675 0.4596; H 0.1454 0.2373 0.8080; H 0.1706 0.3097 0.7168; H 0.0999 0.2052 0.6758; H 0.4354 0.2056 0.6648; H 0.6608 0.2190 0.8005; H 0.6809 0.1410 0.7137; H 0.9589 0.3013 0.9204; H 0.0649 0.3935 0.9972; H 0.1892 0.3553 0.9167; H 0.1322 0.5019 0.7846; H 0.0844 0.5499 0.8880; H 0.9037 0.5724 0.7473; H 0.4917 0.4092 0.8381; H 0.4670 0.5057 0.7717; H 0.6546 0.4960 0.9146; H 0.1261 0.3259 0.4870; H 0.0295 0.4236 0.4225; H 0.0908 0.4085 0.5622; H 0.5697 0.5797 0.6388; H 0.3011 0.5730 0.5485"}, "gas": {"Al2(hmds)2(Me)2(NH2)2": {"search": "The learned potential OrbMol-v2 relaxed 48 shaken starts, with any groups turned, and no other isomer tried. DFT relaxed the shape that it has in the crystal's start, and the potential's lowest. The second ended lower, by 1.1 kJ/mol.", "ligand_atoms_at_bonding_distance": "Al has 1 C and 3 N (×2)", "dipole_D": 0.0, "symmetry_within_0.3_Å": {"symmetry_number": 1}, "lowest_modes_cm-1": "11 23 31 32 41 46 53 59 67 87 90 96", "structure_Å": "Si 2.214 -3.181 -1.252; Si 2.542 -0.565 -2.799; Si -2.214 3.181 1.252; Si -2.542 0.565 2.799; Al 1.331 -0.527 0.042; Al -1.331 0.527 -0.042; N 2.023 -1.454 -1.392; N -2.023 1.454 1.392; N 0.474 1.155 -0.504; N -0.474 -1.155 0.504; C 1.279 -4.090 -2.616; C 4.019 -3.725 -1.254; C 1.511 -3.810 0.391; C 3.747 -1.501 -3.907; C 1.068 -0.106 -3.890; C 3.466 1.005 -2.293; C -1.511 3.810 -0.391; C -1.279 4.090 2.616; C -4.019 3.725 1.254; C -3.747 1.501 3.907; C -1.068 0.106 3.890; C -3.466 -1.005 2.293; C 2.392 -0.178 1.660; C -2.392 0.178 -1.660; H 0.205 -3.842 -2.582; H 1.375 -5.182 -2.500; H 1.644 -3.831 -3.622; H 4.589 -3.173 -0.489; H 4.517 -3.570 -2.222; H 4.089 -4.799 -1.013; H 0.411 -3.815 0.427; H 1.881 -3.251 1.266; H 1.838 -4.856 0.519; H 3.928 -0.890 -4.808; H 3.373 -2.479 -4.246; H 4.719 -1.657 -3.415; H 0.580 -1.022 -4.265; H 1.390 0.482 -4.765; H 0.288 0.474 -3.370; H 4.360 0.741 -1.705; H 2.875 1.711 -1.691; H 3.808 1.547 -3.191; H -1.838 4.856 -0.519; H -1.881 3.251 -1.266; H -0.411 3.815 -0.427; H -1.375 5.182 2.500; H -1.644 3.831 3.622; H -0.205 3.842 2.582; H -4.589 3.173 0.489; H -4.517 3.570 2.222; H -4.089 4.799 1.013; H -3.928 0.890 4.808; H -3.373 2.479 4.246; H -4.719 1.657 3.415; H -1.390 -0.482 4.765; H -0.288 -0.474 3.370; H -0.580 1.022 4.265; H -2.875 -1.711 1.691; H -3.808 -1.547 3.191; H -4.360 -0.741 1.705; H 1.864 0.473 2.380; H 3.337 0.331 1.403; H 2.672 -1.094 2.209; H -2.672 1.094 -2.209; H -1.864 -0.473 -2.380; H -3.337 -0.331 -1.403; H 0.569 1.449 -1.479; H 0.799 1.945 0.062; H -0.569 -1.449 1.479; H -0.799 -1.945 -0.062"}, "AlC7H23N2Si2 (the monomer)": {"search": "The learned potential OrbMol-v2 relaxed 40 shaken starts, with its groups turned and its ligands swung about the metal. DFT relaxed the shape that it has in the crystal's start, and the potential's lowest. They ended within 0.3 kJ/mol.", "net_unpaired_electrons": 0, "ligand_atoms_at_bonding_distance": "Al has 1 C and 2 N", "dipole_D": 0.49, "symmetry_within_0.3_Å": {"symmetry_number": 1, "is_chiral": true}, "lowest_modes_cm-1": "28 29 46 60 75 82 98 143 150 151 160 162", "structure_Å": "Si 1.478 -0.434 -0.778; Si -0.920 -0.958 1.113; Al -0.669 1.660 -0.422; N -0.571 2.911 0.844; N -0.024 0.010 -0.022; C -1.515 2.096 -2.130; C 2.223 1.137 -1.520; C 2.705 -1.142 0.463; C 1.235 -1.676 -2.173; C -0.916 -2.780 0.637; C -0.236 -0.791 2.860; C -2.705 -0.344 1.115; H -0.137 2.783 1.755; H -0.917 3.863 0.756; H -1.024 1.584 -2.973; H -1.512 3.176 -2.342; H -2.568 1.766 -2.132; H 3.185 0.905 -2.007; H 2.424 1.903 -0.751; H 1.583 1.590 -2.297; H 2.333 -2.068 0.929; H 2.913 -0.421 1.269; H 3.660 -1.383 -0.032; H 0.524 -1.289 -2.921; H 0.839 -2.634 -1.801; H 2.187 -1.884 -2.688; H -1.342 -2.932 -0.368; H -1.522 -3.360 1.352; H 0.098 -3.211 0.642; H 0.810 -1.131 2.918; H -0.823 -1.385 3.580; H -0.264 0.260 3.193; H -3.179 -0.473 0.128; H -2.779 0.720 1.397; H -3.306 -0.909 1.846"}}}, "doubts": ["Some of these results are doubtful; see the notes after them."], "notes_on_the_results": {"doubts": ["Free Al2(hmds)2(Me)2(NH2)2 has 1 mode under 15 cm⁻¹ in size. Unless it's only a group's turning, such a mode swings too far in the harmonic model, and each may overstate the pressure two to four times."]}, "run_times": ["r²SCAN single point on a molecule, to choose its spin, in VASP (70 atoms): 58 s on 32 vCPUs (AMD EPYC).", "rev-vdW-DF2 relaxation of a crystal and its cell in VASP (140 atoms): 682 s on 16 vCPUs (AMD EPYC).", "rev-vdW-DF2 force constants of a crystal by finite differences in VASP, 8 runs (280 atoms): 2,385 to 4,134 s each on 32 vCPUs (AMD EPYC, Intel Xeon).", "phonons and free energies from the force constants, in Phonopy (140 atoms): 5 s on 4 vCPUs (Intel Xeon).", "single points on a crystal, up to r²SCAN+rVV10, in VASP (140 atoms): 744 s on 16 vCPUs (AMD EPYC).", "single points on a crystal, up to PBE0, in VASP (140 atoms): 4,297 s on 16 vCPUs (Intel Xeon).", "rev-vdW-DF2 single point on a molecule in its crystal's shape, in VASP (70 atoms): 164 s on 32 vCPUs (AMD EPYC).", "a search of a molecule's shapes, with the learned potential OrbMol-v2, 3 runs (35 to 70 atoms): 65 to 365 s each on 8 vCPUs (AMD EPYC, Intel Xeon).", "rev-vdW-DF2 relaxation of a molecule in VASP, 2 runs (70 atoms): 339 to 739 s each on 32 vCPUs (AMD EPYC, Intel Xeon).", "rev-vdW-DF2 force constants of a molecule by finite differences in VASP, 8 runs (70 atoms): 1,096 to 1,625 s each on 32 vCPUs (AMD EPYC, Intel Xeon).", "single points on a molecule, up to r²SCAN+rVV10, in VASP (70 atoms): 440 s on 32 vCPUs (Intel Xeon).", "single points on a molecule, up to PBE0, in VASP (70 atoms): 840 s on 32 vCPUs (Intel Xeon).", "r²SCAN single point on a molecule, to choose its spin, in VASP (35 atoms): 53 s on 16 vCPUs (Intel Xeon).", "rev-vdW-DF2 relaxation of a molecule in VASP, 2 runs (35 atoms): 487 to 870 s each on 16 vCPUs (AMD EPYC, Intel Xeon).", "rev-vdW-DF2 force constants of a molecule by finite differences in VASP, 5 runs (35 atoms): 1,381 to 1,707 s each on 16 vCPUs (AMD EPYC, Intel Xeon).", "single points on a molecule, up to r²SCAN+rVV10, in VASP (35 atoms): 305 s on 16 vCPUs (AMD EPYC).", "single points on a molecule, up to PBE0, in VASP (35 atoms): 116 s on 16 vCPUs (Intel Xeon)."]}